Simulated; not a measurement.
{"formula": "WMo3", "space_group": "Cmmm", "property": "electric field gradients and quadrupole couplings", "method": {"name": "r²SCAN", "program": "dft", "known_error": "In our tests on 74 crystals, 83 quadrupole couplings of various elements lay typically 10% from the measured ones, and within 25% four times in five, though small ones can be far off."}, "notes": ["The gradients are for atoms at rest. Vzz is the tensor's principal value of largest size. A coupling is the size of eQVzz/h, for the isotope's tabulated quadrupole moment Q (Stone, IAEA, INDC(NDS)-0833, 2021). A site's number counts its element's sites in the structure's order.", "Spin–orbit coupling is left out, which can move the gradients at and beside W. In our tests it moved some heavy elements' by next to nothing, and Bi's in Bi₂Se₃ by over half.", "We haven't compared a gradient at W with measurement, so the known error doesn't cover it."], "caution": "Some of these results are doubtful; see the notes after them.", "structure": {"cell": {"a": 3.155, "b": 4.465, "c": 8.925}, "sites": [["W", "2a", 0, 0, 0], ["Mo", "2d", 0, 0, 0.5], ["Mo", "4l", 0, 0.5, 0.2504]], "relaxed_in": "r²SCAN", "starting_structure": "a calculated one from the Alexandria database"}, "values": {"sites": {"W": {"Vzz_1e21_V_per_m2": 2.74, "asymmetry": 0.96}, "Mo1": {"Vzz_1e21_V_per_m2": 0.54, "asymmetry": 0.24, "Vzz_axis": "along c", "isotope": "95Mo", "quadrupole_coupling_size_MHz": 0.286, "highest_NQR_line_MHz": 0.085}, "Mo2": {"Vzz_1e21_V_per_m2": -0.81, "asymmetry": 0.6, "Vzz_axis": "along c", "isotope": "95Mo", "quadrupole_coupling_size_MHz": 0.431, "highest_NQR_line_MHz": 0.122}}}, "ground_state": {"method": "r²SCAN", "program": "dft", "energy_above_hull_meV_per_atom": 6, "magnetic_order": "none"}, "notes_on_the_results": {"notes": ["At Mo1, a coarser mesh of k-points changes the gradient by 9%.", "By Löwdin's projections, Mo1's d orbitals hold 5.22 electrons, and dxy + dx²−y² − (dxz + dyz)/2 − dz² is 0.00, with z along the axis of Vzz; Mo2's d orbitals hold 5.24 electrons, and dxy + dx²−y² − (dxz + dyz)/2 − dz² is −0.01, with z along the axis of Vzz. These counts move charge from anions to cations, so they compare only between sites with like neighbours, and to about 0.03 electron. A positive imbalance makes Vzz more positive, but uneven p orbitals, which aren't counted, often outweigh it.", "At W, a coarser mesh of k-points may change the gradient by up to a quarter, or by 0.04 × 10²¹ V/m² where it is small.", "Where the asymmetry is near 1, Vzz's sign and axis say little."]}, "run_times": {"this_property": ["r²SCAN single point with electric field gradients, 2 runs (4 atoms): 11 s (6,480 k-points) and 22 s (15,552 k-points) on 16 vCPUs (AMD EPYC).", "r²SCAN single point (4 atoms, 3,456 k-points): 36 s on 4 vCPUs (AMD EPYC).", "Together these used 11 vCPU-minutes."]}}